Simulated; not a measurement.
{"formula": "AgSe2Cl", "space_group": "P2_1/c", "property": "electric field gradients and quadrupole couplings", "method": {"name": "r²SCAN+rVV10", "program": "dft", "known_error": "In our tests on 74 crystals, 83 quadrupole couplings of various elements lay typically 10% from the measured ones, and within 25% four times in five, though small ones can be far off."}, "notes": ["The gradients are for atoms at rest. Vzz is the tensor's principal value of largest size. A coupling is the size of eQVzz/h, for the isotope's tabulated quadrupole moment Q (Stone, IAEA, INDC(NDS)-0833, 2021). A site's number counts its element's sites in the structure's order.", "The remaining notes are on the crystal's structure and ground state.", "r²SCAN+rVV10 puts Cu's and Ag's filled d levels too high, so such a compound's gap is typically 0.6 to 1.1 eV too narrow, and can close."], "caution": "The crystal's structure or ground state is in some doubt; see the notes after the results.", "values": {"sites": {"Ag": {"Vzz_1e21_V_per_m2": 2.68, "asymmetry": 0.6}, "Se1": {"Vzz_1e21_V_per_m2": -50.9, "asymmetry": 0.45}, "Se2": {"Vzz_1e21_V_per_m2": -42.6, "asymmetry": 0.58}, "Cl": {"Vzz_1e21_V_per_m2": -8.05, "asymmetry": 0.4, "Vzz_axis": "at 83° to its shortest bond (to Ag)", "isotope": "35Cl", "quadrupole_coupling_size_MHz": 15.9, "highest_NQR_line_MHz": 8.16}}}, "structure": {"cell": {"a": 8.386, "b": 4.308, "c": 12.564, "beta": 118.94}, "sites": [["Ag", "4e", 0.1881, 0.0445, 0.2599], ["Se", "4e", 0.3004, 0.0089, 0.6536], ["Se", "4e", 0.4658, 0.6498, 0.3541], ["Cl", "4e", 0.1152, 0.1633, 0.9068]], "relaxed_in": "r²SCAN+rVV10", "starting_structure": "a guess, made by putting other elements into another crystal's structure, and relaxing or resizing it with learned potentials"}, "ground_state": {"method": "r²SCAN+rVV10", "program": "dft", "energy_above_hull_meV_per_atom": 24, "magnetic_order": "none"}, "notes_on_the_results": {"notes": ["By Löwdin's projections, Cl's p orbital along the axis of Vzz holds 1.94 electrons, and the two across it 1.83 each on average. These counts move charge from anions to cations, so they compare only between sites with like neighbours, and to about 0.03 electron. In our tests an imbalance of under 0.2 electron followed the gradient poorly.", "The remaining notes are on the crystal's structure and ground state.", "The crystal's relaxation moved far from the starting structure."]}, "run_times": {"this_property": ["r²SCAN+rVV10 single point with electric field gradients (16 atoms, 100 k-points): 12 s on 16 vCPUs (Intel Xeon).", "r²SCAN+rVV10 single point (16 atoms, 100 k-points): 9 s on 16 vCPUs (AMD EPYC).", "Together these used 5.6 vCPU-minutes."]}}